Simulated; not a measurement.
{"title": "On bare bixbyite Sc₂O₃(111), CCl₄ hands one Cl to one Sc atom, while the rest of it bonds to an O atom", "sort": "barrier of a ligand's transfer to an oxide", "process": "A model of a step in thermal atomic layer etching. Materials and reagents are varied systematically, so this pair needn't be a known or workable etch.", "equation": "O* + CCl₄ → O–CCl₃* + Cl*", "notation": "A star marks what is bound to the surface. Each gas is the one written molecule, though some would condense or form dimers, as those of Al and Ga do strongly.", "surface": "bare bixbyite Sc₂O₃(111). The reacting atom is one of the top Sc atoms, chosen for its low coordination. It starts with 5 O as neighbours. Only paths that hand the ligand to that atom were searched.", "series": [{"series": "On oxides, CCl₄ hands one Cl to a metal atom, while the rest of it bonds to an O atom", "what_changes": "the surface", "here": "bare bixbyite Sc₂O₃(111)"}, {"series": "On the (111) face of a bixbyite oxide, CCl₄ hands one Cl to a metal atom, while the rest of it bonds to an O atom", "what_changes": "the compound", "here": "Sc₂O₃"}, {"series": "On bare bixbyite Sc₂O₃(111), a reagent hands one Cl to one Sc atom, while the rest of it bonds to an O atom", "what_changes": "the reagent", "here": "CCl₄"}, {"series": "On bare bixbyite Sc₂O₃(111), a compound of C hands one Cl to one Sc atom, while the rest of it bonds to an O atom", "what_changes": "the ligands that stay", "here": "CCl₄"}], "method": {"slab": "The slab was cut from the crystal, at r²SCAN+rVV10's lattice, as a stoichiometric and nonpolar one whose ending the learned potential PET-MAD chose. Both its sides were relaxed in r²SCAN+rVV10 before its lowest atoms were held. For this record DFT relaxed all but the 34 held atoms of the slab's 120 (Sc₄₈O₇₂), in a periodic cell of 13.88 by 13.88 Å at 60° (1.67 nm²) that is 25 Å high.", "dft": "Plane-wave PAW DFT, with a cutoff of 540 eV (around which the plane waves fade out), the Γ point alone, Gaussian smearing of 0.02 eV and a dipole correction. Each gas is one molecule in a box, at the same cutoff. Structures were converged on r²SCAN+rVV10's own forces, to 0.03 eV/Å unless a doubt says otherwise, by our optimiser, in which a learned potential only chooses the next point. Each energy is then a single point with a search for lower electronic states, magnetic ones included. The values in HSE06-D3(BJ), rev-vdW-DF2, RPBE and ωB97M-V are such single points on r²SCAN+rVV10's structures, and not those methods' own minima or saddles. RPBE has no dispersion term, so can put a state that dispersion binds, as it does a large adsorbed molecule, far too high.", "search": "Paths were searched with the potential PET-MAD (PET-MAD-S 1.6, learned from r²SCAN without spin), with D3(BJ) added. From 32 choices of reacting atoms it relaxed 283 poses with the bonds half made, tried to climb from 1 of them to saddles, and drove the bonds from 30 other starts, and found 8 paths, repeats included. The choices were of these sorts: C goes to a bridging O of the same Sc atom; C goes to a bridging O that isn't bonded to that Sc atom. 2 of the lowest paths were then tried in the DFT run that was kept. A path, or another reaction altogether, may exist.", "zero_point_terms": "They are harmonic, from the vibrations of 13 atoms at and around the reacting bonds, with all the others held.", "warnings": "The optimiser's points go through the program's interface for dynamics, which can warn of a trajectory's energy whenever the search jumps to an unrelated structure. A real change of electronic state at a given structure shows against its single point, and is then listed as a doubt."}, "known_errors": ["This sort of step hasn't been checked against measurements on surfaces.", "A search with twice the effort and another seed led DFT to a highest saddle or a product over 0.1 eV lower in 8 of 28 repeated cases (by up to 1.19 eV), and to another sort of outcome in 3. On bare oxides alone, it found a lower one in 4 of 7. A finer k-mesh changed 14 cases' energies by 0.003 eV on average (0.4% of their mean size), and by at most 0.01.", "Molecules and crystals passed our check of the changes between like cases, against measured or tabulated enthalpies, which include the vibrations that these energies lack. r²SCAN+rVV10's mean errors, with their shares of the enthalpies' mean size, were 0.17 eV (5%) for 19 sublimations of halides, 0.10 eV (9%) for 13 gaseous dimers and adducts, 0.31 eV (33%) for 9 gas reactions that each exchange two to four F for Cl (half of it from InF₃ alone) and 0.33 eV (35%) for 4 reactions that form gaseous acetylacetonates. In the first two groups its values mostly lie above the enthalpies. On r²SCAN+rVV10's structures the four shares were 4, 8, 50 and 52% in HSE06-D3(BJ); 11, 10, 39 and 46% in rev-vdW-DF2; 43, 42, 41 and 53% in RPBE; 4, 5, 35 and 24% in ωB97M-V.", "Energies are electronic ones, extrapolated to no smearing, with no zero-point, thermal or entropy terms and no spin–orbit coupling. They hold for this slab and coverage, and the slab's size wasn't varied for this case.", "Products in which the halogen has also taken the site of one of the surface's O weren't sought, so the series leave out the few that turned up. "], "reacting_bonds": {"where_the_product's_search_began": "C goes to a bridging O of the same Sc atom", "bonds_to_form": ["Cl122–Sc23", "C121–O100"], "bonds_to_break": ["C121–Cl122"], "bonds_free_to_break_or_stay": ["O100–Sc23"]}, "outcome": "No path for this step was found, so the barrier is unknown. The search ended thus: “The path has a hump, at which no saddle was found.” The product is the lowest that a separate search with the potential found, relaxed by DFT.", "values": [{"quantity": "barrier", "definition": "No path was found.", "eV": null}, {"quantity": "adsorption energy", "definition": "The energy of the adsorbed complex less that of the reactants apart. It's negative where the gas binds, before it reacts. Only places near the reacting sites were searched.", "eV": {"r²SCAN+rVV10": -0.94, "HSE06-D3(BJ)": -1.0, "rev-vdW-DF2": -0.76, "RPBE": 0.23, "ωB97M-V": -0.9}, "agreement": "The slab's 4 methods with dispersion agree on the sign, and span 0.24 eV, or 26% of r²SCAN+rVV10's value. RPBE, without dispersion, has the opposite sign to r²SCAN+rVV10.", "zero_point_term_to_add_eV": {"r²SCAN+rVV10": 0.02}}, {"quantity": "reaction energy", "definition": "The energy of the surface after the step less that of the reactants apart. It's negative where the step releases energy.", "eV": {"r²SCAN+rVV10": -3.39, "HSE06-D3(BJ)": -3.51, "rev-vdW-DF2": -2.96, "RPBE": -1.84, "ωB97M-V": -3.4}, "agreement": "The slab's 4 methods with dispersion agree on the sign, and span 0.55 eV, or 16% of r²SCAN+rVV10's value. RPBE, without dispersion, has the same sign as r²SCAN+rVV10.", "zero_point_term_to_add_eV": {"r²SCAN+rVV10": 0.04}}], "notes": ["The ligand lands beside the reacting atom, on Sc22, Sc27 and Sc48, and not Sc23.", "DFT also converged a saddle of a proposed path, at -0.27 eV from the reactants apart, which isn't on the path that is given."], "states": {"about": "All of these are r²SCAN+rVV10's, unless a key names another method. An atom's number is its place in the cell, and a bonded neighbour is any atom within about 1.3 times the sum of the covalent radii, which at a saddle can be a mere contact. Energies count from the surface before the step, with any arriving gas far away. A slab's gap and edges are those of the whole thin slab at its k-points, surface states and underside included, so they aren't the material's own. Where a molecule has no bound empty level, its LUMO is a state of its box. The dipole is the whole cell's, and is positive where its positive end is on top.", "in_order": [{"state": "the surface before the step", "is": "a minimum", "lengths_Å": {"O100–Sc23": 2.03}, "bonded_neighbours_Å": {"Sc23": "O100 2.03, O74 2.04, O104 2.08, O101 2.09, O83 2.23", "O100": "Sc23 2.03, Sc22 2.07, Sc20 2.08"}, "bader_charges_e": {"Sc23": 2.08, "O100": -1.37}, "gap_eV": {"r²SCAN+rVV10": 4.13, "HSE06-D3(BJ)": 5.11}, "band_edges_from_the_vacuum_eV": {"r²SCAN+rVV10": {"highest_filled": -6.4, "lowest_empty": -2.26}, "HSE06-D3(BJ)": {"highest_filled": -7.08, "lowest_empty": -1.97}}, "dipole_e_Å": 0.0}, {"state": "the arriving gas", "is": "a molecule of CCl₄", "lengths_Å": {"C121–Cl122": 1.77}, "bonded_neighbours_Å": {"C121": "Cl125 1.77, Cl124 1.77, Cl123 1.77, Cl122 1.77", "Cl122": "C121 1.77"}, "bader_charges_e": {"C121": 0.54, "Cl122": -0.13}, "homo_lumo_gap_eV": {"r²SCAN+rVV10": 5.31, "HSE06-D3(BJ)": 6.55}}, {"state": "the adsorbed complex", "is": "a minimum off the path, the lowest that was found with the gas whole, which may lie at another site", "energy_eV": -0.94, "lengths_Å": {"C121–Cl122": 1.79, "Cl123–Sc27": 2.92, "Cl124–Sc22": 2.94}, "bonded_neighbours_Å": {"Sc22": "O68 2.02, O97 2.04, O100 2.09, O73 2.10, O83 2.13, Cl124 2.94", "Sc27": "O103 2.02, O80 2.04, O101 2.07, O83 2.11, O81 2.22, Cl123 2.92", "C121": "Cl125 1.75, Cl123 1.78, Cl124 1.79, Cl122 1.79", "Cl122": "C121 1.79, Sc48 2.96", "Cl123": "C121 1.78, Sc27 2.92", "Cl124": "C121 1.79, Sc22 2.94"}, "bader_charges_e": {"Sc22": 2.06, "Sc27": 2.08, "C121": 0.49, "Cl122": -0.15, "Cl123": -0.15, "Cl124": -0.15, "sum over the atoms from the gas": -0.06}, "gap_eV": {"r²SCAN+rVV10": 2.98, "HSE06-D3(BJ)": 4.22}, "dipole_e_Å": 0.28, "other_bonds_since_the_reactants": "Sc22–Cl124, Sc27–Cl123 and Sc48–Cl122 formed"}, {"state": "the surface after the step", "is": "a minimum", "energy_eV": -3.39, "lengths_Å": {"Cl122–Sc23": 4.29, "C121–O100": 1.31, "C121–Cl122": 3.99, "O100–Sc23": 2.39}, "bonded_neighbours_Å": {"Sc23": "O101 1.98, O74 2.05, O104 2.07, O83 2.12, O100 2.39, Cl125 2.78", "O100": "C121 1.31, Sc23 2.39, Sc20 2.39, Sc22 2.46", "C121": "O100 1.31, Cl124 1.79, Cl123 1.79, Cl125 1.88", "Cl122": "Sc22 2.72, Sc27 2.77, Sc48 2.80"}, "bader_charges_e": {"Sc23": 2.07, "O100": -1.32, "C121": 1.15, "Cl122": -0.78, "sum over the atoms from the gas": -0.29}, "gap_eV": {"r²SCAN+rVV10": 3.95, "HSE06-D3(BJ)": 5.11}, "band_edges_from_the_vacuum_eV": {"r²SCAN+rVV10": {"highest_filled": -6.73, "lowest_empty": -2.78}, "HSE06-D3(BJ)": {"highest_filled": -7.4, "lowest_empty": -2.28}}, "dipole_e_Å": -0.29, "other_bonds_since_the_reactants": "Sc22–Cl122, Sc23–Cl125, Sc27–Cl122 and Sc48–Cl122 formed"}]}, "structures": {"about": "Positions in Å of the reacting groups and the atoms that hold them, with the vacuum along +z. The minima and saddles are r²SCAN+rVV10's. The slab is periodic in its plane, so two bonded atoms may be printed a cell apart.", "the surface before the step": "Sc20 17.10 7.85 12.56; Sc22 15.61 10.61 12.67; Sc23 18.87 11.12 12.78; Sc27 17.47 14.07 12.54; Sc48 13.55 13.85 12.31; O74 19.23 11.01 10.78; O83 17.01 12.08 12.01; O100 17.41 9.79 13.26; O101 19.23 13.15 13.15; O104 20.63 10.08 13.15", "the surface after the step": "Sc20 17.06 7.74 12.49; Sc22 15.45 10.80 12.87; Sc23 18.97 11.27 12.81; Sc27 17.31 14.03 12.67; Sc48 13.60 13.81 12.42; O74 19.27 11.02 10.80; O83 17.09 11.89 12.06; O100 17.46 9.71 13.79; O101 19.24 13.21 13.08; O104 20.63 10.09 13.14; C121 17.57 9.75 15.09; Cl122 15.40 13.04 14.42; Cl123 18.50 8.42 15.85; Cl124 15.97 9.84 15.90; Cl125 18.49 11.33 15.55"}, "run_times": ["search for a molecule's low forms with the learned potential OrbMol-v2 (5 atoms): 11 s on 8 vCPUs (Intel Xeon).", "search for the step's paths with the learned potential PET-MAD and D3(BJ), 2 runs (125 atoms): 7,167 to 7,958 s each on 16 vCPUs (AMD EPYC).", "r²SCAN+rVV10 relaxation, with the learned potential PET-MAD choosing the steps, 8 runs (120 to 125 atoms): 49 to 122 s each on 16 vCPUs (AMD EPYC, Intel Xeon, Intel Xeon 6975P-C).", "r²SCAN+rVV10 single point, with a search for lower electronic states, 8 runs (120 to 125 atoms): 102 to 271 s each on 16 vCPUs (AMD EPYC, Intel Xeon, Intel Xeon 6975P-C).", "r²SCAN+rVV10 relaxation of a molecule in the DFT code, with the learned potential PET-MAD choosing the steps (5 atoms): 22 s on 8 vCPUs (AMD EPYC).", "r²SCAN+rVV10 single point of a molecule in the DFT code, with a search for lower electronic states (5 atoms): 18 s on 8 vCPUs (AMD EPYC).", "r²SCAN+rVV10 search for saddles and their ends in the DFT code, with the learned potential PET-MAD choosing the steps, 2 runs (125 atoms): 3,655 to 5,545 s each on 16 vCPUs (Intel Xeon, Intel Xeon 6975P-C).", "search for the lowest product with the learned potential PET-MAD and D3(BJ) (125 atoms): 344 s on 16 vCPUs (Intel Xeon).", "rev-vdW-DF2 single point of a molecule in the DFT code, with a search for lower electronic states (5 atoms): 24 s on 8 vCPUs (AMD EPYC).", "RPBE single point of a molecule in the DFT code, with a search for lower electronic states (5 atoms): 11 s on 8 vCPUs (AMD EPYC).", "HSE06-D3(BJ) single point of a molecule in the DFT code, with a search for lower electronic states (5 atoms): 26 s on 8 vCPUs (AMD EPYC).", "ωB97M-V single point of a molecule in the DFT code, with a search for lower electronic states (5 atoms): 57 s on 8 vCPUs (AMD EPYC).", "rev-vdW-DF2 single point, with a search for lower electronic states, 4 runs (120 to 125 atoms): 46 to 102 s each on 16 vCPUs (AMD EPYC, Intel Xeon 6975P-C).", "RPBE single point, with a search for lower electronic states, 4 runs (120 to 125 atoms): 34 to 69 s each on 16 vCPUs (AMD EPYC, Intel Xeon 6975P-C).", "HSE06-D3(BJ) single point, with a search for lower electronic states, 4 runs (120 to 125 atoms): 19 to 31 s each on one H100.", "ωB97M-V single point, with a search for lower electronic states, 4 runs (120 to 125 atoms): 37 to 58 s each on one H100.", "r²SCAN+rVV10 force constants by finite differences in the DFT code, 4 runs (120 to 125 atoms): 390 to 1,265 s each on 16 vCPUs (AMD EPYC, Intel Xeon 6975P-C).", "r²SCAN+rVV10 force constants by finite differences in the DFT code (5 atoms): 120 s on 8 vCPUs (AMD EPYC)."]}